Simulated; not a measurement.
{"property": "capture of carriers at a defect's level", "host": "β-Ga₂O₃", "formula": "Ga2O3", "space_group": "C2/m", "defect": "Fe on a site of Ga next to N on a site of O", "symbol": "Fe_Ga–N_O", "level": "(0/-1)", "lies_on": "site 2 of Ga's 2 kinds (6 O at a mean 2.00 Å in the crystal) and site 3 of O's 3 kinds (3 Ga at a mean 1.87 Å in the crystal)", "method": "Every value is calculated by DFT, and not measured, in our plane-wave PAW DFT code. Each is under its method's name: the screened hybrid HSE06; DD-r²SCAN, which is r²SCAN with a share of 1/ε∞ = 0.265 of unscreened exact exchange; the middle-range hybrid HISS; or plain r²SCAN, whose gap is too narrow. The cell has 170 sites, on r²SCAN's lattice, with one mean-value k-point and smooth cutoffs centred on 510 eV (HSE06 and HISS) and 540 eV (DD-r²SCAN and r²SCAN). Each charge's start came from a search of many sites, shapes and spins in r²SCAN and HSE06, on an earlier build. HSE06 relaxed those starts. To find two states that a downhill path joins, one charge's structure is then given the other charge and relaxed. Each method relaxed both states at those spins, and followed each along the line through the minima, with closed shells kept unpolarised. Lower electronic states were searched for at both minima's structures, and not at the other points. The points take a looser SCF tolerance than the default, which moved a test's energy by under 0.2 meV. Where the carrier leaves its orbital on the defect, the difference of the two curves is extended as a straight line. Levels have Kumagai and Oba's correction (Phys. Rev. B 89, 195205), and count from that method's own band edges. The ions beyond the cell are added, as a second vibration that a point charge displaces, to the relaxation energies, Huang–Rhys factors, light, barriers and cross-sections. Cross-sections follow Alkauskas, Yan and Van de Walle (Phys. Rev. B 90, 075202), on each method's anharmonic curves. All take HSE06's electron–phonon coupling with the bands within 26 meV of the edge, uncorrected for the cell's charge, and a point charge's Sommerfeld factor at HSE06's harmonic mean mass. That analysis is by our own code. There is no spin–orbit coupling, dispersion term, vibrational entropy or narrowing of the gap by vibrations.", "lab_check": {"result": "This kind missed most of the marks that were set before it was compared with measurements. Only its levels passed. The figures are HSE06's, mostly for Si, Ge and GaN, and no gate oxide or silicon nitride was checked.", "levels": "Passed in HSE06 and DD-r²SCAN, and missed in the other two. 55 of 57 were found, and missed by 0.13 eV on average (10% of the gap), and by up to 0.67. DD-r²SCAN's missed by 0.13, HISS's by 0.18 and r²SCAN's by 0.28. Differences within a host missed by 0.14 eV, which is 90% of their mean size, though those over 0.2 eV had the right sign in 93% of pairs. The only three in oxides (Ga₂O₃ and ZnO) were all about 0.4 eV too shallow (34 to 71% of their depth). HSE06's gaps of GaN and AlN are 8% too narrow, and the other hybrids' 5 to 16% too wide. Oxides' gaps may be further off.", "relaxation_energies": "Missed. 20 were too large by 0.17 eV on average (53% of the measured mean), as an offset and not a factor, and the other hybrids' were larger still. In GaN about 0.07 eV of that comes from how the measured ones are defined. Changes within a host were good to 28%, and those over 0.1 eV had the right sign in 96% of pairs. Ten phonon energies were 37% too low, largely as they leave out the ions beyond the cell.", "light": "Missed. All 16 energies were too low, by 0.45 eV on average (17%; DD-r²SCAN's missed by 12% and HISS's by 11%) and by up to 1.3 in ZnO, though changes over 0.2 eV within a host all had the right sign. Ten widths in GaN were within 11% on average, but their order was unreliable.", "cross_sections": "Missed badly. 30 of 44 got a value. The 16 that release under three times their relaxation energy were off by a median factor of 10, and by up to 10⁵. The other 14 were off by a median factor of about 6,000, and by up to 10¹⁰ or more, nearly all too low, as were all 7 at attractive centres.", "barriers": "Missed. The cross-sections' own had a value for only 11, which missed by 0.02 eV on average, or as much as their size. Of the 16 classical barriers on the curves, 8 were under 0.1 eV, and the rest were 0.12 to 2.3 eV. So a high barrier or a small cross-section here doesn't show that the real capture is slow."}, "known_error": "A random sample, of 69 levels of 25 defects, was repeated in HSE06 in a cell about twice as large, at one k-point. In gaps over 2 eV the levels moved by 0.3% of the gap on average, the relaxation energies by 1.5% of their mean and the barriers by 5% of theirs. In narrower gaps those were 1.3%, 7% and 27%, the last mostly in a few cases. Cross-sections typically moved under twofold, but at worst by over 10⁵ (in Ge). By the later, fuller set of those repeats, about one in nine distances between the minima, and one in seven Huang–Rhys factors, moved by 10% or more. Searching 26 crossings in all coordinates changed their barriers by about 20% of their mean, and lowered 5 by over 0.1 eV. In a small cell, VASP's HSE06 repeated 172 sums of the two relaxation energies to 0.3% of their mean in the wider gaps, and to 0.5% in the narrower. In one more it ended in another electronic state, and was 55% higher. A barrier that rests on an extended curve is rough. Searching 61 defects again, with three times the random moves, found a lower state at 7 of their 183 stable charges (4%).", "definitions": "Q is the mass-weighted distance along the straight line from the higher charge's minimum (x = 0) to the lower's (x = 1). A charge's relaxation energy is its energy at the other's structure above its own minimum. Its phonon energy is from the cell's curvature along Q about that minimum, and its Huang–Rhys factor counts the phonons in its relaxation. A barrier on the curves is the least classical energy at which the two states meet, with the carrier at its band's edge. Tunnelling or a crossing off the line can make a real activation energy far lower, and a repulsive centre's field adds to it. Marcus's is (released − λ)²/4λ, for the mean relaxation energy λ, where the two are within twofold. A capture is inverted if it releases more than the final charge's relaxation energy. Light's energies are vertical ones, between the level and that band's edge. They're given where they lie in the gap and both charges keep the carrier on the defect, and don't show that it glows. A width is at half height, for a Gaussian. It takes one vibration along the line for all those in the cell, and so is narrower than they would give wherever soft and stiff ones both take part. A cross-section is for direct capture by many phonons alone, into one final structure, and is the coefficient over √(3kT/m), with the density-of-states mass. It leaves out capture through excited or hydrogen-like states, other vibrations, Auger capture and light, so a real one can be far larger. The carrier is taken to be in its band, though many oxides trap holes by themselves. A host's atom between the sites, with an empty site beside it, has sometimes just swung aside by about 1 Å, with its bonds whole. A small v is a vacancy.", "notes_with_values_in_HSE06_unless_they_name_another_method": ["In this host HSE06 traps a hole with no defect, about 0.24 eV from its band's edge. So a defect binds one only by as much as its level is deeper than that.", "Some of these results are doubtful; see the notes after them."], "band_gap_eV": {"HSE06": 4.21, "DD-r²SCAN": 5.54, "HISS": 5.39, "r²SCAN": 3.02}, "level_above_valence_band_eV": {"HSE06": 2.4, "DD-r²SCAN": 3.67, "HISS": 2.94, "r²SCAN": 1.94}, "distance_between_the_minima_u½Å": {"HSE06": 1.49, "DD-r²SCAN": 1.71, "HISS": 1.64, "r²SCAN": 1.51}, "longest_move_of_an_atom_Å": {"HSE06": 0.12, "DD-r²SCAN": 0.14, "HISS": 0.12, "r²SCAN": 0.12}, "part_of_each_relaxation_energy_from_ions_beyond_the_cell_eV": 0.3, "states": [{"charge": 0, "net_spin_μB": 4, "structure_in_HSE06": "One Fe lies on a 6-fold site of Ga, with 1 N at 1.74 Å and 5 O at 1.97 to 2.11 Å. One N lies on a 3-fold site of O, with 1 Fe at 1.74 Å and 2 Ga at 1.90 Å. Those two atoms are 1.74 Å apart.", "relaxation_is_a_rough_one_from_an_extended_curve_in": "HSE06", "relaxation_energy_eV": {"HSE06": 0.97, "DD-r²SCAN": 1.04, "HISS": 1.12, "r²SCAN": 0.83}, "phonon_energy_meV": {"HSE06": 52, "DD-r²SCAN": 45, "HISS": 52, "r²SCAN": 45}, "Huang_Rhys_factor": {"HSE06": 17.0, "DD-r²SCAN": 20.0, "HISS": 19.0, "r²SCAN": 16.0}}, {"charge": -1, "net_spin_μB": 5, "structure_in_HSE06": "One Fe lies on a 6-fold site of Ga, with 1 N at 1.84 Å and 5 O at 2.02 to 2.18 Å. One N lies on a 3-fold site of O, with 2 Ga at 1.82 Å and 1 Fe at 1.84 Å. Those two atoms are 1.84 Å apart.", "relaxation_energy_eV": {"HSE06": 1.04, "DD-r²SCAN": 1.07, "HISS": 1.14, "r²SCAN": 0.87}, "phonon_energy_meV": {"HSE06": 52, "DD-r²SCAN": 48, "HISS": 51, "r²SCAN": 46}, "Huang_Rhys_factor": {"HSE06": 18.0, "DD-r²SCAN": 20.0, "HISS": 20.0, "r²SCAN": 16.0}}], "electron_capture": {"reaction": "Fe_Ga–N_O(0) + e⁻ → Fe_Ga–N_O(-1)", "centre": "neutral", "energy_released_eV": {"HSE06": 1.8, "DD-r²SCAN": 1.87, "HISS": 2.45, "r²SCAN": 1.08}, "barrier_on_the_curves_eV": {"r²SCAN": 0.01}, "Marcus's_barrier_eV": {"HSE06": 0.16, "DD-r²SCAN": 0.16, "HISS": 0.39, "r²SCAN": 0.02}, "emitted_light_eV": {"HSE06": 0.76, "DD-r²SCAN": 0.8, "HISS": 1.31, "r²SCAN": 0.22}, "its_width_at_0_K_eV": {"HSE06": 0.6, "DD-r²SCAN": 0.57, "HISS": 0.61}, "absorbed_light_that_frees_the_carrier_eV": {"DD-r²SCAN": 2.91, "HISS": 3.56, "r²SCAN": 1.92}, "direct_multiphonon_cross_section_at_300_K_cm²": {"HSE06": 1.3e-17, "DD-r²SCAN": 1e-17, "HISS": 1.6e-19}, "its_range_among_the_hybrids_in_decades": 1.9, "in_HSE06": {"coupling_eV_per_u½Å": 0.035, "coupling_taken_at": "Fe_Ga–N_O(0)", "Sommerfeld_factor_at_300_K": 1.0, "coefficient_at_300_K_cm³_per_s": 2.8e-10, "cross_section_cm²": {"150 K": 1.1e-17, "450 K": 1.8e-17}, "its_activation_energy_near_300_K_eV": 0.02}}, "hole_capture": {"reaction": "Fe_Ga–N_O(-1) + h⁺ → Fe_Ga–N_O(0)", "centre": "attractive", "energy_released_eV": {"HSE06": 2.4, "DD-r²SCAN": 3.67, "HISS": 2.94, "r²SCAN": 1.94}, "barrier_rests_on_an_extended_curve_in": "HSE06, HISS and r²SCAN", "Marcus's_barrier_eV": {"HSE06": 0.48, "DD-r²SCAN": 1.62, "HISS": 0.73, "r²SCAN": 0.35}, "emitted_light_eV": {"DD-r²SCAN": 2.63, "HISS": 1.83, "r²SCAN": 1.1}, "its_width_at_0_K_eV": {"DD-r²SCAN": 0.56, "HISS": 0.59, "r²SCAN": 0.5}, "absorbed_light_that_frees_the_carrier_eV": {"HSE06": 3.45, "DD-r²SCAN": 4.74, "HISS": 4.08, "r²SCAN": 2.8}, "doubts_on_the_cross_section": "The coupling along the line is very weak, as it is where symmetry forbids it, so other vibrations, or a band just past the edge, may carry the capture. An attractive centre often captures much faster through its hydrogen-like states.", "direct_multiphonon_cross_section_at_300_K_cm²": {"HSE06": 1.1e-19, "DD-r²SCAN": "under 1e-24", "HISS": 7e-22, "r²SCAN": 1.8e-18}, "in_HSE06": {"coupling_eV_per_u½Å": 0.0036, "coupling_taken_at": "Fe_Ga–N_O(0)", "Sommerfeld_factor_at_300_K": 28.0, "coefficient_at_300_K_cm³_per_s": 6.6e-13, "cross_section_cm²": {"150 K": 6.4e-20, "450 K": 3.5e-19}, "its_activation_energy_near_300_K_eV": 0.06}}, "agreement_between_methods": {"the_level_lies": {"in the gap's upper half": "HSE06, DD-r²SCAN, HISS and r²SCAN"}, "the_lower_barrier_on_the_curves_is": {"the electron's": "HSE06, DD-r²SCAN, HISS and r²SCAN"}, "the_electron's_capture_is": {"inverted": "HSE06, DD-r²SCAN, HISS and r²SCAN"}, "the_hole's_capture_is": {"inverted": "HSE06, DD-r²SCAN, HISS and r²SCAN"}, "range_of_λ_among_the_hybrids_as_percent_of_its_mean": 11}, "atoms_in_HSE06": {"orbital_that_takes_the_carrier": "By Löwdin's projections at x = 0.5 and one k-point, which can make like atoms differ, it has 36% on Fe1 (mostly d), 27% on N1 (mostly p), 8% on O3 (mostly p), 6% on O2 (mostly p) and 6% on O1 (mostly p), and 1% on the half of the atoms that is furthest from the defect.", "bonds_and_near_distances_that_change_most_Å_from_0_to_-1": ["O3–Fe1 2.003 → 2.142", "Fe1–N1 1.745 → 1.836", "Ga2–N1 1.896 → 1.819", "Ga1–N1 1.896 → 1.819", "O4–Fe1 2.107 → 2.178", "O5–Fe1 2.108 → 2.175"], "columns": "atom | place at x = 0, in Å from the defect's middle | move to x = 1, in Å | moments at x = 0 and 1, in μB | Bader charges likewise", "nearest_atoms": ["Fe1 | 0.86 0.00 0.16 | -0.01 0.00 -0.04 | 3.23 4.10 | 1.84 1.82", "N1 | -0.86 0.00 -0.16 | -0.11 0.00 -0.01 | 0.36 0.31 | -1.23 -1.56", "Ga1 | -1.93 1.54 -0.45 | -0.03 -0.04 -0.01 | 0.03 0.04 | 1.92 1.89", "Ga2 | -1.93 -1.54 -0.45 | -0.03 0.04 -0.01 | 0.03 0.04 | 1.92 1.89", "O1 | 1.27 1.54 -1.00 | 0.08 0.04 -0.03 | 0.07 0.10 | -1.29 -1.34", "O2 | 1.27 -1.54 -1.00 | 0.08 -0.04 -0.03 | 0.07 0.10 | -1.29 -1.34", "O3 | 2.75 0.00 0.81 | 0.09 0.00 0.08 | 0.00 0.05 | -1.30 -1.35", "O4 | 0.76 -1.55 1.59 | 0.02 -0.04 0.02 | 0.05 0.06 | -1.32 -1.35", "O5 | 0.76 1.55 1.59 | 0.02 0.04 0.01 | 0.05 0.06 | -1.32 -1.35"]}, "curves_in_HSE06": {"columns": "x | Q in u½Å | the cell's energy in eV above its own minimum, of Fe_Ga–N_O(0) | of Fe_Ga–N_O(-1). Brackets mark a point that the curve leaves out, as one charge's electrons are changing their state there or before it, and a dash one that wasn't obtained.", "points": ["-1.79 | -2.68 | 2.616 | –", "-1.34 | -2.00 | 1.413 | (3.868)", "-0.90 | -1.34 | 0.612 | 2.756", "-0.45 | -0.67 | 0.148 | 1.584", "0.00 | 0.00 | 0.000 | 0.746", "0.25 | 0.37 | 0.044 | 0.416", "0.50 | 0.75 | 0.173 | 0.184", "0.75 | 1.12 | 0.383 | 0.046", "1.00 | 1.49 | (0.299) | 0.000", "1.44 | 2.15 | (0.810) | 0.137", "1.92 | 2.86 | (1.659) | 0.596", "2.41 | 3.60 | (2.835) | 1.397", "2.93 | 4.38 | (4.397) | 2.598"]}, "host_crystal": {"primitive_cell_Å": ["0.0000 3.0398 0.0000", "-1.3888 0.0000 5.6410", "6.1283 -1.5199 0.0022"], "supercell_matrix": [[-2, -2, -1], [-4, 1, 0], [1, -1, -2]], "nearest_image_Å": 12.6, "means_over_directions_in_r²SCAN": {"optical_permittivity": 3.78, "static_permittivity": 11.0, "mean_longitudinal_optical_phonon_meV": 80}, "masses_of_one_band_and_valley_in_HSE06": {"electron": {"density_of_states": 0.27, "harmonic_mean": 0.27}, "hole": {"density_of_states": 3.7, "harmonic_mean": 3.6}}}, "notes_on_the_results": {"notes_with_values_in_HSE06_unless_they_name_another_method": ["This Fe_Ga–N_O(0) lies 0.36 eV above the lowest that was found at that charge, and so is metastable. The level between the two charges' lowest states, which needs a change of site, is at 2.49 eV from the valence band's edge.", "At its own structure Fe_Ga–N_O(0) has a lower electronic state than the one whose values are given: by 0.08 eV in HISS (net spin 6 μB).", "At the other charge's structure Fe_Ga–N_O(0) has a lower electronic state than the one whose values are given: by 0.39 eV in HISS (net spin 6 μB).", "This Fe_Ga–N_O(-1) lies 0.27 eV above the lowest that was found at that charge, which lies on site 2 of Ga's 2 kinds (6 O at a mean 2.00 Å in the crystal) and site 2 of O's 3 kinds (4 Ga at a mean 2.01 Å in the crystal). The level between the two charges' lowest states, which needs a change of site, is at 2.49 eV from the valence band's edge.", "In the search for starts this pair at 0 and -1 lay above its separated parts at every Fermi level, so there it isn't bound, and would last only while they can't move.", "In DD-r²SCAN and r²SCAN the neutral kept the structure of HSE06's lowest state, so their values are probably that state's."]}, "run_times": ["HSE06 relaxation and search for lower electronic states in our DFT code, 4 runs (170 atoms): 34 to 54 s each on one H100.", "HSE06 in our DFT code: both charges' relaxations, the points of both curves, and the searches for lower electronic states (170 atoms): 305 s on one H100.", "HSE06 relaxation of the perfect supercell, and band edges in the primitive cell, in our DFT code (170 atoms): 19 s on one H200.", "HSE06 electron–phonon couplings with the band edges in our DFT code (170 atoms): 213 s on one H100.", "DD-r²SCAN in our DFT code: both charges' relaxations, the points of both curves, and the searches for lower electronic states (170 atoms): 535 s on one H100.", "DD-r²SCAN relaxation of the perfect supercell, and band edges in the primitive cell, in our DFT code (170 atoms): 17 s on one H200.", "HISS in our DFT code: both charges' relaxations, the points of both curves, and the searches for lower electronic states (170 atoms): 403 s on one H100.", "HISS relaxation of the perfect supercell, and band edges in the primitive cell, in our DFT code (170 atoms): 51 s on one H200.", "r²SCAN in our DFT code: both charges' relaxations, the points of both curves, and the searches for lower electronic states (170 atoms): 2,021 s on 32 vCPUs (AMD EPYC 9755).", "r²SCAN relaxation of the perfect supercell, and band edges in the primitive cell, in our DFT code (170 atoms): 20 s on 32 vCPUs (AMD EPYC)."]}